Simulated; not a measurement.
{"step": "CF3C(O)2CHC(CF3)O* → hfac* + O*", "abbreviations": {"hfac": "hexafluoroacetylacetonate, C5HO2F6"}, "face": "Rh(111)", "about": "Part of a network of reactions for the thermal atomic layer deposition of Rh on itself. The slab was cut from the crystal at rev-vdW-DF2's lattice (a = 3.811 Å), and is 6.6 Å thick, with its lowest 50% of atoms held. In rev-vdW-DF2's tests of this slab with Cl, CO and an adatom, a finer k-mesh than the energies' moved an energy of adsorption by up to 0.01 eV (0.6%), a wider cell (where the site was the same) by 0.04 eV (2.1%), and more held layers by 0.06 eV (3.0%), where the percentages are of those energies' mean size. The clean slab has no moment in rev-vdW-DF2, but r²SCAN+rVV10 has a magnetic state that is 3 meV an atom lower, which isn't used.", "method": "Plane-wave PAW DFT in our DFT code. rev-vdW-DF2 made the structures and vibrations, from starts that learned potentials proposed, and r²SCAN+rVV10, optB88-vdW and RPBE are single points on those structures. optB88-vdW is close kin to rev-vdW-DF2, so their agreement shows little, and RPBE has no dispersion, so it binds large fragments too weakly. A star marks what is adsorbed. Each fragment is alone in its cell on a clean face, where a film that grows is crowded and rough. Energies are electronic, with no zero-point energy unless they say so. The slab is Rh100, with its lowest 50 atoms held, in a cell of 1.57 nm² by 25 Å, with a dipole correction. Its k-mesh is 2×2 shifted for structures and 3×3 for energies, which are extrapolated from a Gaussian smearing of 0.2 eV. Each energy had a search for lower electronic states. rev-vdW-DF2's also tested for a magnet, and the other methods have spin only where it found one. Wavenumbers are with the slab held still, so by the reduced mass the stretch of a bond to one of its atoms is too low, by up to about half where that atom is much the lighter. Reactants and products are each at their lowest found, and apart, from runs that aren't among those timed here. Atoms count as bonded within 1.22 times the sum of their covalent radii plus 0.1 Å, and hollows of different stacking aren't told apart.", "search": "The learned potential PET-MAD began 18 scans and 40 guesses with the bonds half made, and refined the lowest, which it also tried at 24 other places. Another learned potential climbed from 32 copies of the lowest tops. DFT tried 2 of the lowest paths, and a lower one may exist. Moves between sites and conformers are taken to be faster than the step. One calculator jumped between all these structures, which is the likely cause of any warning on its trajectory's energy.", "known_errors": ["Against 15 barriers of small molecules on Ru, Rh, Ir and NiAl, derived from measurements (three are those of functionals that match molecular beams, one of them RPBE), the mean absolute error was 0.41 eV (46% of the mean size) in rev-vdW-DF2, 0.50 (55%) in r²SCAN+rVV10, 0.35 (39%) in optB88-vdW and 0.16 (18%) in RPBE. On average rev-vdW-DF2 put the 7 from the gas 0.56 eV (77%) too low, the 5 splittings on the surface 0.29 eV (31%) too low and the 3 recombinations 0.28 eV (22%) too high. In rev-vdW-DF2, 29 differences between them of over 0.2 eV (0.87 on average) were 58% off, and 86% had the right sign. So rev-vdW-DF2 missed our pass mark (0.2 eV and 25%, with differences under 50% off and 85% right in sign). RPBE met it. Trends between faces are barely tested. No measured case had a halogen, a precursor or a large ligand, or was on Mo or a silicide.", "A random 162 steps were searched again on PET-MAD alone, about three times as hard and from another seed. In rev-vdW-DF2 its top was over 0.1 eV lower (about 14% of a typical barrier) in 24, and that much higher in 11. Only 10 of the lower ones were converged saddles that lead to the products, and those were at most 0.5 eV lower.", "As a test of the program alone, VASP made r²SCAN+rVV10 single points on the same structures for 1099 steps of smaller fragments without spin. Its barriers differed from our DFT code's by a mean 0.004 eV (0.6% of their mean size), and by at most 0.03."], "outcome": "The top is a saddle that was converged on DFT's forces, with a negative curvature along its mode. DFT relaxations from its two sides gave the structures before and after it. Those could stop at 0.05 eV/Å, so either may be a shelf and no true minimum.", "top_above_the_reactants_eV": {"rev-vdW-DF2": 0.26, "r²SCAN+rVV10": 0.31, "optB88-vdW": 0.29, "RPBE": 0.39, "range": "0.13 eV, 42% of their mean size (0.05 eV without RPBE)"}, "reaction_energy_eV": {"rev-vdW-DF2": -0.81, "r²SCAN+rVV10": -0.87, "optB88-vdW": -0.79, "RPBE": -0.65, "range": "0.22 eV, 28% of their mean size (0.08 eV without RPBE)", "signs": "agree"}, "rates": {"about": "By transition-state theory, at kT/h over the highest in free energy of the top and the two sides, with no tunnelling, diffusion or count of equivalent paths. Where two fragments meet, a constant is per site, and is to be multiplied by both coverages. The adsorbate's atoms vibrate harmonically on a rigid slab, with imaginary modes and those under 50 cm⁻¹ raised to that, which understates the entropy of what is loosely bound.", "°C": [200, 300, 400], "forward": {"rev-vdW-DF2_zero_point_change_to_the_top_eV": -0.05, "rev-vdW-DF2_prefactor_over_the_top_at_300_°C_per_s": "4.0e+12", "log10_rate_constant_per_s": {"rev-vdW-DF2": [10.3, 10.7, 11.0], "r²SCAN+rVV10": [9.7, 10.3, 10.6], "optB88-vdW": [10.0, 10.5, 10.8], "RPBE": [9.0, 9.6, 10.1], "range": [1.3, 1.1, 0.9], "range_without_RPBE": [0.6, 0.4, 0.4]}}, "backward": {"rev-vdW-DF2_zero_point_change_to_the_top_eV": -0.01, "rev-vdW-DF2_prefactor_over_the_top_at_300_°C_per_s": "3.5e+12", "log10_rate_constant_per_s": {"rev-vdW-DF2": [1.3, 3.2, 4.6], "r²SCAN+rVV10": [0.0, 2.2, 3.7], "optB88-vdW": [1.1, 3.1, 4.5], "RPBE": [1.5, 3.5, 4.8], "range": [1.5, 1.3, 1.1], "range_without_RPBE": [1.3, 1.0, 0.9]}}}, "in_rev-vdW-DF2": {"apart": {"CF3C(O)2CHC(CF3)O*": "O to 1 Rh (×2); C to 1 Rh (×2); O to 2 Rh", "O*": "O to 3 Rh", "hfac*": "O to 1 Rh; C to 1 Rh (×3); O to 2 Rh"}, "along_the_path": {"before": {"eV_against_the_top_on_the_structures_mesh": -0.03, "parting_C5–O7_Å": 1.52, "bonded": "O to 2 Rh (×2); C to 1 Rh (×2); O to 1 Rh"}, "top": {"eV_against_the_top_on_the_structures_mesh": 0.0, "parting_C5–O7_Å": 1.69, "bonded": "O to 2 Rh (×2); C to 1 Rh (×2); O to 1 Rh"}, "after": {"eV_against_the_top_on_the_structures_mesh": -0.6, "parting_C5–O7_Å": 2.64, "bonded": "O to 2 Rh; C to 1 Rh (×2); O to 1 Rh; O to 3 Rh"}}, "at_the_top": {"bonds_to_the_slab_Å": {"O1–Rh(s)": [2.12, 2.29], "C2–Rh(s)": [2.08], "C3–Rh(s)": [2.12], "O6–Rh(s)": [2.05], "O7–Rh(s)": [2.04, 2.08]}, "own_bonds_Å": {"O1–C2": 1.39, "C2–C3": 1.5, "C3–C5": 1.52, "C5–O6": 1.3, "C5–O7": 1.69, "C5–C8": 1.55, "C8–F9": 1.34, "C8–F10": 1.35, "C8–F11": 1.35, "C2–C12": 1.54, "C12–F13": 1.35, "C12–F14": 1.36, "C12–F15": 1.36}, "bader_charge_e": -1.52, "bader_charges_e": {"O1": -0.91, "C2": 0.46, "C3": -0.09, "C5": 0.95, "O6": -1.03, "O7": -0.78, "C8": 1.79, "F9": -0.62, "F10": -0.62, "F11": -0.62, "C12": 1.75, "F13": -0.63, "F14": -0.64, "F15": -0.61}, "work_function_eV": {"clean": 5.42, "with_it": 5.87}, "d_band_centre_of_the_bonded_atoms_when_clean_eV": -1.77, "largest_move_of_a_slab_atom_Å": 0.16, "wavenumbers_cm-1": "268i 46 58 62 65 70 92 132 158 183 197 225 239 300 317 339 372 398 459 463 478 493 510 515 542 574 609 679 687 699 755 816 927 980 1002 1053 1075 1107 1120 1131 1194 1202 1260 1314 2982", "structure_Å": "O1 0.00 0.00 1.74; C2 1.10 0.83 1.96; C3 0.68 2.27 2.08; H4 -0.31 2.36 2.55; C5 1.61 3.41 2.45; O6 2.86 3.39 2.06; O7 0.79 4.57 1.54; C8 1.47 4.00 3.88; F9 2.06 5.21 3.96; F10 0.17 4.14 4.22; F11 2.05 3.18 4.78; C12 1.99 0.22 3.05; F13 3.18 0.83 3.16; F14 2.23 -1.10 2.82; F15 1.37 0.31 4.25; Rh(s) 0.42 -1.51 0.07; Rh(s) -0.98 0.78 0.03; Rh(s) 1.84 0.80 0.02; Rh(s) 0.40 3.09 0.14; Rh(s) 3.18 3.13 0.05; Rh(s) 1.81 5.50 0.04"}}, "notes": ["Whatever has over nine atoms other than H is in a wider cell than the rest. Each energy is taken against its own cell's clean slab."], "run_times": ["a search for a fragment's poses with the learned potential PET-MAD (115 atoms): 1,132 s on 16 vCPUs (AMD EPYC).", "a search for a step's saddles with the learned potential PET-MAD (115 atoms): 863 s on 16 vCPUs (AMD EPYC).", "rev-vdW-DF2 search for a saddle and its ends in our DFT code, with the learned potential PET-MAD choosing the steps (115 atoms): 1,085 s on 16 vCPUs (AMD EPYC).", "rev-vdW-DF2 relaxation of a slab in our DFT code (100 atoms): 59 s on 16 vCPUs (AMD EPYC).", "rev-vdW-DF2 single point on a slab in our DFT code, with a search for lower electronic states, 3 runs (100 to 115 atoms): 37 to 959 s each on 16 vCPUs (AMD EPYC).", "r²SCAN+rVV10 single point on a slab in our DFT code, with a search for lower electronic states, 2 runs (100 to 115 atoms): 352 to 1,426 s each on 16 vCPUs (AMD EPYC, Intel Xeon).", "optB88-vdW single point on a slab in our DFT code, with a search for lower electronic states, 2 runs (100 to 115 atoms): 75 to 261 s each on 16 vCPUs (AMD EPYC).", "RPBE single point on a slab in our DFT code, with a search for lower electronic states, 2 runs (100 to 115 atoms): 57 to 133 s each on 16 vCPUs (AMD EPYC, Intel Xeon).", "searches for saddles and their ends with a learned potential, and not DFT (115 atoms): 28 s on one shared H100.", "rev-vdW-DF2 force constants of an adsorbate by finite differences in our DFT code, 3 runs (115 atoms): 1,179 to 4,856 s each on 16 vCPUs (AMD EPYC, Intel Xeon)."]}